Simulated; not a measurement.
{"formula": "HgO2", "space_group": "Pbca", "property": "relaxed structure and formation energy", "method": {"name": "r²SCAN+rVV10", "program": "dft", "known_error": "On crystals of molecules or chains in our tests, it missed measured formation enthalpies by 0.07 eV per atom and volumes by 3% on average. Its competing phases and elements may have used any of our builds. Put on one zero, their energies agreed within 0.13 meV per atom in nine of ten, but about one magnetic run in fifty ended in another state."}, "notes": ["A learned potential took the relaxation's first steps, and DFT finished it. No distortion of lower symmetry was looked for, except any that an order of spins or orbitals brings, so the crystal may be unstable against one.", "The values with spin–orbit coupling rest on a further run, with no atom moved. All the others leave it out.", "The hull is built from a list of measured and predicted phases of these elements, in the same method. Most of those were relaxed by a learned potential and then loosely by DFT, which in a few left the potential's cell as it was.", "The formation energy is relative to solid Hg and O₂ molecules."], "caution": "Some of these results are doubtful; see the notes after them.", "values": {"formation_energy_eV_per_atom": -0.02, "energy_above_hull_meV_per_atom": 302, "cohesive_energy_eV_per_atom": 2.17, "band_gap_eV": 0.61, "gap_is_direct": false, "least_direct_gap_eV": 1.0, "density_g_per_cm3": 8.86, "volume_Å3_per_atom": 14.52, "magnetic_order": "none", "formation_energy_with_spin_orbit_eV_per_atom": -0.014, "band_gap_with_spin_orbit_eV": 0.52, "least_direct_gap_with_spin_orbit_eV": 0.92, "dimensions_of_bonding": 1, "is_polar": false, "nearest_neighbours_Å": {"O–O": 1.47, "Hg–O": 2.09}, "neighbours": {"Hg": "6 O (2 at 2.09, 2 at 2.64 and 2 at 2.65 Å, the nearest two 180° apart) [2 more O at 2.88 Å]", "O": "1 O at 1.47 Å and 3 Hg (1 at 2.09, 1 at 2.64 and 1 at 2.65 Å)"}, "shortest_distances_of_other_pairs_Å": {"Hg–Hg": 3.84}, "lowest_mixture_of_other_formulas": [{"formula": "HgO", "space_group": "Pnma", "share_of_atoms": 0.667, "formation_energy_eV_per_atom": -0.448, "structure_is_from": "the Materials Project"}, {"formula": "O2", "space_group": "C2/m", "share_of_atoms": 0.333, "formation_energy_eV_per_atom": -0.068, "structure_is_from": "the Materials Project"}], "energy_above_that_mixture_meV_per_atom": 302}, "measured": ["Measured at an unlisted temperature: a = 4.800 Å, b = 6.080 Å and c = 6.010 Å (Arkiv foer Kemi 13, 515, 1959; COD 1539442). The relaxed volume is 0.7% smaller. In the measured cell, the relaxed fractional coordinates put every atom within 0.07 Å of its measured place. One Hg atom's 2 nearest O in the measured crystal lie at a mean of 2.03 Å, and in the relaxed one the same atoms lie at a mean of 2.09 Å. Either the calculation or the measurement may be at fault, since published coordinates are often much less sure than the cell.", "Measured: volume 14.62 Å³/atom (diffraction)."], "structure": {"cell": {"a": 4.818, "b": 6.053, "c": 5.975}, "sites": [["Hg", "4a", 0, 0, 0], ["O", "8c", 0.0853, 0.0735, 0.4308]], "relaxed_in": "r²SCAN+rVV10", "before_relaxation": {"source": "a measured one from the Crystallography Open Database", "space_group": "Pbca", "cell": {"a": 4.8, "b": 6.08, "c": 6.01}, "sites": [["Hg", "4a", 0, 0, 0], ["O", "8c", 0.095, 0.075, 0.438]]}}, "notes_on_the_results": {"notes": ["With a gap as narrow as this crystal's, r²SCAN+rVV10 can put the wrong valley lowest, as it does in Ge.", "Through its 6 O, Hg shares corners with 12 Hg (Hg–O–Hg 107 to 109°).", "The strongest bonds, judged by their lengths, form chains, and the shortest contact between those is Hg–O at 2.64 Å.", "Another structure of this formula, one from the Materials Project in space group C2/m, lies 18 meV per atom above the crystal.", "The relaxed crystal is itself among the listed phases, one from the Materials Project, and the Materials Project or the COD lists a sample in its space group.", "No moments survive from a start with parallel spins.", "The band gap is indirect, from Γ to a point near k = (0.29, 0, 0). The least direct gap lies at a point near k = (0.22, 0, 0). Here k is in the reciprocal axes of the conventional cell.", "At its size, the gap in r²SCAN+rVV10 is typically 20 to 40% too narrow, by our tests, and can be under half the real one."]}, "run_times": {"relaxation_and_ground_state": ["r²SCAN+rVV10 single point, 3 runs (12 atoms): from 6 s (54 k-points, spin-polarised) to 11 s (256 k-points) on 4 vCPUs, summing to 25 s.", "r²SCAN+rVV10 relaxation, 2 runs (12 atoms): 9 s (240 k-points, 2 steps) and 15 s (120 k-points, 7 steps) on 4 vCPUs.", "r²SCAN+rVV10 single point with band energies (12 atoms, 120 k-points, bands at 149 k-points): 8 s on 16 vCPUs (AMD EPYC).", "r²SCAN+rVV10 single point with band energies, 2 runs (12 atoms, 120 k-points): 11 s (bands at 12 k-points) and 12 s (bands at 7 k-points) on 4 vCPUs (AMD EPYC).", "r²SCAN+rVV10+SOC single point with band energies (12 atoms, 72 k-points, bands at 16 k-points): 10 s on 16 vCPUs (AMD EPYC).", "Together these used 9.6 vCPU-minutes."]}}